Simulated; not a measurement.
{"formula": "Ag2ZnZr2F14", "space_group": "C2/m", "property": "surface energy and band edges", "of": {"face": "(1 0 0)", "termination": "AgF3, with Zr at 0.72 Å beneath it as cut"}, "method": {"name": "r²SCAN on a slab, with HSE06 for the band edges that are marked so", "program": "dft", "known_error": "Magnets with a gap are untested, and on ten faces of other crystals ionisation energies were on average 0.8 eV too low in r²SCAN and 0.4 eV off in HSE06, and up to 1.7 and 1.1 too low."}, "notes": ["The slab was started in the crystal's magnetic order, and no other was tried at the face.", "The band edges are the crystal's own, and leave out the face's states in the gap.", "The moments are sizes, for each element's outermost atoms, however deep those lie. Each is within a sphere whose radius is about 0.4 of its atom's shortest bond, so a change in that bond at the face changes the value by that alone.", "The slab's atoms weren't shaken in DFT, so any distortion that orders the orbitals at the face may have been missed. In our tests with a U on six faces whose ions have a choice of orbitals, shaking lowered two surface energies, by 12 and 23%.", "The slab is bare and stoichiometric. A learned potential (PET-OMat) chose its cut and starting positions, from which r²SCAN relaxed it, with its middle held. A reconstruction may have been missed.", "The remaining notes are on the crystal's structure and ground state.", "r²SCAN can choose the wrong magnetic order, or give one to a crystal that really has none."], "caution": "Some of these results are doubtful; see the notes after them.", "structure": {"cell": {"a": 9.021, "b": 6.643, "c": 9.157, "beta": 91}, "sites": [["Ag", "4i", 0.1915, 0, 0.3881], ["Zn", "2a", 0, 0, 0], ["Zr", "4i", 0.392, 0, 0.7946], ["F", "2b", 0, 0.5, 0], ["F", "2c", 0, 0, 0.5], ["F", "4i", 0.1926, 0, 0.8866], ["F", "4i", 0.4011, 0, 0.2871], ["F", "8j", 0.0847, 0.202, 0.1428], ["F", "8j", 0.1835, 0.32, 0.3796]], "relaxed_in": "r²SCAN", "starting_structure": "a calculated one from the Materials Project", "slab": {"atoms": 190, "thickness_A": 22.5, "surface_cell": {"a": 9.16, "b": 13.29, "gamma": 90.0}}}, "values": {"surface_energy_J_per_m2": 0.42, "ionisation_energy_eV": 8.43, "electron_affinity_eV": 7.34, "ionisation_energy_hse06_eV": 9.39, "electron_affinity_hse06_eV": 6.43, "gap_at_face_eV": 0.75, "empty_surface_states_below_conduction_bottom_eV": 0.33, "tensile_surface_stress_averaged_over_directions_N_per_m": 0.0, "outer_atoms_move_out_from_slab_middle_A": {"F": {"least": -0.86, "greatest": 1.14}, "Ag": -0.38}, "moment_within_spheres_of_topmost_atoms_μB": {"Ag": 0.42}, "their_moment_within_spheres_in_the_crystal_μB": {"Ag": 0.47}}, "ground_state": {"method": "r²SCAN", "program": "dft", "energy_above_hull_meV_per_atom": 7, "magnetic_order": "antiferromagnetic"}, "notes_on_the_results": {"notes": ["Relaxing forms new Ag–F bonds of 2.07 Å in place of severed ones.", "It moves F atoms by up to 2.9 Å, so the values are of a face that has rearranged, and may no longer end as it was cut.", "The cut breaks 3.3 Ag–F (2.12 Å) and 3.3 Zr–F (2.00 Å) bonds per nm², besides 6.6 Ag–F (2.67 Å) contacts, for the two new faces together.", "Another cut of this face gives 0.42 J/m².", "The remaining notes are on the crystal's structure and ground state.", "Without a U, the gap in r²SCAN of a compound with moments on an open d shell can be several times too narrow."]}, "run_times": {"this_property": ["The learned potential PET-OMat, first guess at the structure, which DFT may not use (38 atoms): 11 s on 4 vCPUs (AMD EPYC).", "The learned potential PET-OMat, screening and relaxations of candidate slabs, 6 runs: from 11 s (at most 96 atoms) to 10 min (at most 200 atoms, 9 faces) on 16 vCPUs, summing to 23 min.", "r²SCAN relaxation in a fixed cell, 9 runs (spin-polarised, cell with vacuum): from 2.0 min (76 atoms, 6 k-points, 10 steps) to 10 min (114 atoms, 28 k-points, 8 steps) on 16 vCPUs (AMD EPYC), summing to 53 min.", "r²SCAN relaxation in a fixed cell (114 atoms, 28 k-points, spin-polarised, cell with vacuum, 7 steps): 11 min on 32 vCPUs (AMD EPYC).", "r²SCAN single point, 17 runs (spin-polarised): from 24 s (38 atoms, 24 k-points) to 9.6 min (190 atoms, 12 k-points, cell with vacuum) on 16 vCPUs (AMD EPYC), summing to 59 min.", "r²SCAN single point, 6 runs (spin-polarised, cell with vacuum): from 5.2 min (114 atoms, 50 k-points) to 11 min (114 atoms, 40 k-points) on 32 vCPUs (AMD EPYC), summing to 53 min.", "r²SCAN single point with band energies, 3 runs (spin-polarised): from 17 s (38 atoms, 16 k-points, bands at 1 k-point) to 15 min (190 atoms, 12 k-points, bands at 14 k-points, cell with vacuum) on 16 vCPUs (AMD EPYC), summing to 27 min.", "r²SCAN single point with band energies (114 atoms, 50 k-points, bands at 22 k-points, spin-polarised, cell with vacuum): 6.1 min on 32 vCPUs (AMD EPYC).", "HSE06 single point with band energies (38 atoms, 16 k-points, bands at 3 k-points, spin-polarised): 96 s on 32 vCPUs (AMD EPYC).", "HSE06 single point, 3 runs (spin-polarised, cell with vacuum): from 2.8 h (114 atoms, 4 k-points) to 5.6 h (76 atoms, 8 k-points) on 32 vCPUs, summing to 14 h.", "HSE06 single point, with its SCF unconverged, 2 runs (76 atoms, 8 k-points, spin-polarised, cell with vacuum): 16 to 20 min each on 32 vCPUs (AMD EPYC).", "HSE06 single point, unfinished (76 atoms, 8 k-points, spin-polarised, cell with vacuum): 20 h on 32 vCPUs (AMD EPYC).", "r²SCAN single point, 6 runs (spin-polarised): from 26 s (38 atoms, 24 k-points) to 11 min (190 atoms, 9 k-points, cell with vacuum) on 16 vCPUs (AMD EPYC), summing to 27 min.", "r²SCAN relaxation in a fixed cell, 2 runs (spin-polarised, cell with vacuum): 4.1 min (114 atoms, 4 k-points, 9 steps) and 29 min (190 atoms, 6 k-points, 12 steps) on 16 vCPUs (AMD EPYC).", "r²SCAN single point with band energies (190 atoms, 9 k-points, bands at 14 k-points, spin-polarised, cell with vacuum): 15 min on 16 vCPUs (AMD EPYC).", "Together these used 1203 vCPU-hours.", "These runs were for 8 cuts of its faces together."]}}